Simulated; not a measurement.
{"formula": "Y2Ni3B6", "space_group": "Cmmm", "property": "plasma frequency and Fermi velocity", "method": {"name": "r²SCAN", "program": "The DFT code and BoltzTraP2 26.3.1", "known_error": "In our tests on 28 metals, its plasma frequencies missed the measured ones by 13% in the median and were mostly too high, most of all in the magnets Fe and FeSn, at 1.7 and 2.6 times the measured."}, "notes": ["BoltzTraP2 interpolated the bands from 730 irreducible k-points. The sums over the Fermi surface are at 300 K, without spin–orbit coupling. The plasma frequency is Drude's, unscreened. All electrons are taken to have one mean free path λ, which isn't calculated. Correlations that make electrons heavier are left out.", "These are the figures of the magnetic order that is given, and can change much with that order."], "caution": "The crystal's structure or ground state is in some doubt; see the notes after the results.", "values": {"plasma_frequency_eV": 3.27, "rms_fermi_velocity_1e5_m_per_s": 3.72, "resistivity_times_mean_free_path_1e-16_ohm_m2": 18.8, "lowest_plasma_frequency_eV": 2.72, "highest_plasma_frequency_eV": 3.59, "resistivity_times_mean_free_path_along_best_axis_1e-16_ohm_m2": 16.3, "resistivity_times_mean_free_path_along_worst_axis_1e-16_ohm_m2": 24.8, "spin_polarisation_of_current_percent": 9}, "structure": {"cell": {"a": 7.707, "b": 8.642, "c": 3.46}, "sites": [["Y", "4i", 0, 0.2245, 0], ["Ni", "2c", 0.5, 0, 0.5], ["Ni", "4g", 0.2738, 0, 0], ["B", "4h", 0.1134, 0, 0.5], ["B", "8q", 0.2345, 0.351, 0.5]], "relaxed_in": "r²SCAN", "starting_structure": "a calculated one, made by putting other elements into a structure from the Materials Project or the Crystallography Open Database and relaxing it with the learned potential PET-OMat"}, "ground_state": {"method": "r²SCAN", "program": "dft", "energy_above_hull_meV_per_atom": 8, "magnetic_order": "ferromagnetic"}, "notes_on_the_results": {"notes": ["The plasma frequency is 3.59 eV along c, 3.44 along b and 2.72 along a, with a root mean square of 3.27.", "The resistivity times λ is 16.3 × 10⁻¹⁶ Ω m² along b, 17.3 along c and 24.8 along a, with a harmonic mean of 18.8.", "The mean plasma frequency is 2.41 eV for the majority spin and 2.20 eV for the minority spin, which add in squares. In these sums the two spins have 0.18 and 0.13 states per eV and atom, with root-mean-square velocities of 3.55 and 3.94 × 10⁵ m/s. With one relaxation time, the current's spin polarisation is 9%, in favour of the majority spin.", "The remaining notes are on the crystal's structure and ground state.", "DFT often gives a metal weak moments that the real one lacks, so this one's may not be real."]}, "run_times": {"this_property": ["r²SCAN single point with band energies, 5 runs (11 atoms, 768 k-points, spin-polarised): from 16 s (bands at 118 k-points) to 42 s (bands at 730 k-points) on 16 vCPUs (AMD EPYC), summing to 2.1 min.", "BoltzTraP2, band interpolation and Boltzmann transport, 3 runs (11 atoms, 10 bands): from 6 s (118 irreducible k-points) to 8 s (730 irreducible k-points) on 4 vCPUs, summing to 20 s.", "Together these used 35 vCPU-minutes."]}}